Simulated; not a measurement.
{"reaction": "SnMe3(OtBu) → SnMe2(OtBu) + Me", "what": "Loss of Me from (tert-butoxo)trimethyltin as a radical, in the gas", "ligands": {"Me": "methyl", "OtBu": "tert-butoxo"}, "about": "Each species is calculated as one uncharged molecule in vacuum, in its lowest form found, whatever its form in a real solid, liquid or vapour. Molecules are chosen to fill series, and some have never been made.", "series": ["Loss of Me from MMe3(OtBu) as a radical, in the gas", "Loss of X from Sn(OtBu)X3 as a radical, in the gas", "Loss of Me from SnMe3Z as a radical, in the gas"], "method": {"program": "The DFT code, in Gaussian basis sets, with all electrons and scalar relativity (X2C).", "structures": "Shapes, conformers and spins were searched with the learned potential OrbMol-v2. The lowest few of each spin were then relaxed in PBE0-D3(BJ), which also gave the harmonic vibrations. That used x2c-TZVPPall on C and H, and the energies' basis on other atoms.", "energies": "Single points on those structures, each with a search for lower electronic states, in x2c-TZVPPall (quadruple zeta from K on) with added diffuse functions, and with no counterpoise correction. Open shells are unrestricted, and so is a singlet where that lowers it. Each species has the spin that is lowest in ωB97M-V, which is the main method. ωB97M(2) is a double hybrid.", "CCSD(T)": "On restricted Hartree–Fock orbitals, in x2c-TZVPPall, plus MP2's change on going to x2c-QZVPPall with added diffuse functions. Hf to Hg instead have cc-pwCVTZ-PP and cc-pwCVQZ-PP, with core potentials. The valence is correlated, with any shells just under it, and the rest is frozen. It isn't extrapolated to a complete basis.", "thermal_terms": "An ideal gas at 1 bar, of rigid rotors with PBE0-D3(BJ)'s unscaled harmonic vibrations. The entropy of modes under about 100 cm⁻¹ is damped by Grimme's formula. Only one conformer counts, so entropies and free energies of floppy molecules are rough. All the methods share these terms, and the spin–orbit shift.", "charges_and_bond_orders": "Intrinsic charges and spin populations come from the DFT code's own form of intrinsic atomic orbitals, and bond orders are Wiberg–Mayer indices in similar orbitals.", "spin_orbit_coupling": "Its shift is that of self-consistent two-component PBE0, in a triple-zeta basis with spin–orbit core potentials on heavy atoms. A light degenerate radical has its first-order lowering instead, and a free F, Cl or Br atom has its hydride's shift plus that lowering (an atom's from the DFT code's built-in PBE atom)."}, "check_against_measurements": "On 36 measured main-group bond enthalpies (nearly all to H, halogens or alkyls, and none of them to Ga or In), ωB97M-V is off by a mean of 10 kJ/mol (3.1%), and passes the marks that were set beforehand. Its changes between like molecules are 18% off, and 40 of the 40 clear ones have the right sign. The other methods' mean errors are PBE0-D3(BJ) 4.7% on 39, r²SCAN-D4 5.4% on 39, ωB97M(2) 3.3%, CCSD(T) 3.3% on 38. Cases that the two ωB97M functionals were probably fitted to don't count for those.", "check_of_the_search": "Of 139 random reactions that were searched again, with 2.5 times the effort and other random starts, 0 of 263 species and 2 of 32 saddles came out over 4 kJ/mol lower. The largest fall in a barrier was 41 kJ/mol (13%). The reaction enthalpies moved by a mean of 0.1 kJ/mol (0.04%). That leaves out 1 whose repeat hadn't ended.", "products_less_reactants": {"enthalpy_at_298_K_kJ_per_mol": {"ωB97M-V": 289.2, "PBE0-D3(BJ)": 277.6, "r²SCAN-D4": 256.4, "ωB97M(2)": 292.6, "CCSD(T)": 289.4}, "agreement": "The 5 values agree on its sign. They span 36 kJ/mol, or 13% of ωB97M-V's.", "its_parts_kJ_per_mol": {"ωB97M-V electronic energy": 303.9, "spin–orbit shift": -0.2, "PBE0-D3(BJ) zero-point energy": -19.0, "heating to 298 K": 4.5}, "PBE0-D3(BJ)_entropy_at_298_K_J_per_mol_K": 161, "ωB97M-V_Gibbs_energy_at_1_bar_kJ_per_mol": {"298 K": 241, "500 K": 208, "700 K": 175}, "D3(BJ)_dispersion's_part_of_PBE0's_value_kJ_per_mol": 9.4}, "the_broken_bond_in_PBE0-D3(BJ)": {"ligand": "Me", "distances_Å": {"Sn–C": 2.145}, "bond_order": 0.85, "relaxed_force_constant_N_per_m": 211, "ligand's_intrinsic_charge_e": -0.29, "ligand's_Bader_charge_e": -0.38, "electronic_energy_to_part_the_unrelaxed_fragments_kJ_per_mol": 325, "their_relaxation_afterwards_kJ_per_mol": {"the rest": -2, "the ligand": -32}}, "ceilings_on_the_rate": {"method": "A rough ceiling, as no path was searched: the equilibrium constant, times the rate at which the two products would rejoin if every collision of hard spheres 5 Å across did so, and at most kT/h. A barrier to rejoining, a change of spin or the need to line up makes the real rate lower, perhaps by powers of ten. It's the forward rate alone, in the high-pressure limit, so a small molecule at a reactor's pressure can be far slower, and a surface far faster. The rates aren't checked against measurements, and an error of 10 kJ/mol changes one 8-fold at 300 °C. The methods share their entropies, whose error can be tenfold too, and isn't in the spread.", "200 °C": {"log10_of_the_rate_per_s": {"ωB97M-V": -13.5, "PBE0-D3(BJ)": -12.2, "r²SCAN-D4": -9.8, "ωB97M(2)": -13.8, "CCSD(T)": -13.5}, "spread_across_methods_in_powers_of_ten": 4.0, "in_ωB97M-V": {"set_by": "the products' parting", "ΔH_kJ_per_mol": 289, "log10_of_the_prefactor_of_exp(−ΔH/RT)_per_s": 18.5}}, "300 °C": {"log10_of_the_rate_per_s": {"ωB97M-V": -7.9, "PBE0-D3(BJ)": -6.8, "r²SCAN-D4": -4.9, "ωB97M(2)": -8.2, "CCSD(T)": -7.9}, "spread_across_methods_in_powers_of_ten": 3.3, "in_ωB97M-V": {"set_by": "the products' parting", "ΔH_kJ_per_mol": 289, "log10_of_the_prefactor_of_exp(−ΔH/RT)_per_s": 18.4}}, "400 °C": {"log10_of_the_rate_per_s": {"ωB97M-V": -4.0, "PBE0-D3(BJ)": -3.1, "r²SCAN-D4": -1.5, "ωB97M(2)": -4.3, "CCSD(T)": -4.0}, "spread_across_methods_in_powers_of_ten": 2.8, "in_ωB97M-V": {"set_by": "the products' parting", "ΔH_kJ_per_mol": 288, "log10_of_the_prefactor_of_exp(−ΔH/RT)_per_s": 18.3}}}, "species": [{"species": "SnMe3(OtBu)", "name": "(tert-butoxo)trimethyltin", "formula": "C7H18OSn", "spin": "singlet", "starts_relaxed": {"by the learned potential": 32, "by DFT, until clearly higher": 3}, "in_PBE0-D3(BJ)": {"bonds_to_the_centre": [{"ligand": "Me", "count": 2, "distances_Å": {"Sn–C": 2.143}, "bond_order": 0.85, "relaxed_force_constant_N_per_m": 213, "ligand's_intrinsic_charge_e": -0.29}, {"ligand": "Me", "count": 1, "distances_Å": {"Sn–C": 2.132}, "bond_order": 0.88, "relaxed_force_constant_N_per_m": 222, "ligand's_intrinsic_charge_e": -0.28}, {"ligand": "OtBu", "count": 1, "distances_Å": {"Sn–O": 1.983}, "bond_order": 0.7, "relaxed_force_constant_N_per_m": 289, "ligand's_intrinsic_charge_e": -0.5}], "angles_degrees": {"C–Sn–C": [112, 113], "C–Sn–O": [100, 108, 111]}, "centre's_charge_e": {"intrinsic": 1.36, "Bader": 1.81}, "dipole_moment_D": 1.64, "highest_filled_level_eV": -6.96, "orbital_gap_eV": 6.54, "zero_point_energy_kJ_per_mol": 612.5, "entropy_at_298_K_J_per_mol_K": 516, "strongest_harmonic_infrared_bands_[cm⁻¹,km/mol]": [[780, 191], [1002, 134], [1234, 143], [1384, 43], [3132, 108]], "atoms_Å": "Sn 0.000 0.000 0.000; C -2.073 -0.236 0.486; H -2.362 -1.285 0.412; H -2.272 0.115 1.498; H -2.673 0.345 -0.214; C 1.280 -0.627 1.603; H 1.013 -0.121 2.530; H 2.318 -0.401 1.361; H 1.180 -1.703 1.752; C 0.514 -0.898 -1.865; H -0.073 -0.438 -2.660; H 1.571 -0.739 -2.071; H 0.311 -1.968 -1.846; C 0.167 4.252 -0.359; C 0.409 2.993 0.464; C -0.632 2.897 1.573; C 1.811 3.030 1.065; O 0.303 1.911 -0.436; H -0.833 4.225 -0.797; H 0.256 5.151 0.255; H 0.893 4.308 -1.171; H -1.636 2.835 1.147; H -0.591 3.768 2.231; H -0.463 2.011 2.194; H 1.999 2.136 1.664; H 1.945 3.901 1.709; H 2.554 3.070 0.267"}}, {"species": "SnMe2(OtBu)", "name": "(tert-butoxo)dimethyltin", "formula": "C6H15OSn", "spin": "doublet", "⟨S²⟩_in_ωB97M-V": 0.753, "starts_relaxed": {"by the learned potential": 32, "by DFT, until clearly higher": 3}, "in_PBE0-D3(BJ)": {"bonds_to_the_centre": [{"ligand": "Me", "count": 1, "distances_Å": {"Sn–C": 2.156}, "bond_order": 0.9, "relaxed_force_constant_N_per_m": 194, "ligand's_intrinsic_charge_e": -0.26}, {"ligand": "Me", "count": 1, "distances_Å": {"Sn–C": 2.171}, "bond_order": 0.88, "relaxed_force_constant_N_per_m": 180, "ligand's_intrinsic_charge_e": -0.26}, {"ligand": "OtBu", "count": 1, "distances_Å": {"Sn–O": 1.989}, "bond_order": 0.77, "relaxed_force_constant_N_per_m": 275, "ligand's_intrinsic_charge_e": -0.46}], "angles_degrees": {"C–Sn–C": [110], "C–Sn–O": [98, 106]}, "centre's_charge_e": {"intrinsic": 0.99, "Bader": 1.34}, "centre's_intrinsic_spin_population": 0.69, "dipole_moment_D": 1.15, "highest_filled_level_eV": -5.54, "orbital_gap_eV": 2.79, "zero_point_energy_kJ_per_mol": 515.4, "entropy_at_298_K_J_per_mol_K": 482, "strongest_harmonic_infrared_bands_[cm⁻¹,km/mol]": [[994, 118], [1227, 166], [1384, 46], [3111, 70], [3132, 64]], "atoms_Å": "Sn 0.000 0.000 0.000; C -1.731 -0.237 1.264; H -2.392 -1.006 0.865; H -2.250 0.722 1.286; H -1.424 -0.505 2.273; C -0.622 0.532 -2.011; H -1.130 1.496 -1.947; H 0.236 0.615 -2.674; H -1.309 -0.222 -2.393; C 2.323 2.318 -0.885; C 2.000 2.239 0.602; C 3.065 1.424 1.326; C 1.927 3.643 1.192; O 0.732 1.658 0.820; H 3.271 2.833 -1.056; H 2.409 1.316 -1.316; H 1.536 2.857 -1.417; H 3.111 0.411 0.915; H 2.821 1.351 2.387; H 4.054 1.877 1.225; H 2.883 4.161 1.093; H 1.158 4.224 0.680; H 1.667 3.587 2.250"}}, {"species": "Me", "name": "methyl radical", "formula": "CH3", "smiles": "[CH3]", "spin": "doublet", "⟨S²⟩_in_ωB97M-V": 0.753}], "run_times": ["search over shapes, conformers and spins, with the learned potential OrbMol-v2, 3 runs (4 to 27 atoms): 14 to 241 s each on 4 vCPUs (AMD EPYC).", "PBE0-D3(BJ) relaxations and vibrations, in the DFT code (27 atoms): 266 s on 16 vCPUs (AMD EPYC).", "single points in four functionals, with PBE0's charges and bond orders, in the DFT code (27 atoms): 115 s on 16 vCPUs (AMD EPYC).", "PBE0-D3(BJ) relaxations and vibrations, in the DFT code (23 atoms): 463 s on 8 vCPUs (AMD EPYC).", "single points in four functionals, with PBE0's charges and bond orders, in the DFT code (23 atoms): 132 s on 8 vCPUs (AMD EPYC).", "PBE0-D3(BJ) relaxations and vibrations, in the DFT code (4 atoms): 14 s on 4 vCPUs (Intel Xeon).", "single points in four functionals, with PBE0's charges and bond orders, in the DFT code (4 atoms): 15 s on 4 vCPUs (AMD EPYC).", "PBE0 single points without and with spin–orbit coupling, in the DFT code, 2 runs (23 to 27 atoms): 22 to 97 s each on 8 vCPUs (AMD EPYC).", "CCSD(T) in a triple-zeta basis, and MP2 in a quadruple-zeta one, in the DFT code, 2 runs (23 to 27 atoms): 30 to 54 s each on one H200.", "PBE0 single points without and with spin–orbit coupling, in the DFT code (4 atoms): 3 s on 4 vCPUs (AMD EPYC).", "CCSD(T) in a triple-zeta basis, and MP2 in a quadruple-zeta one, in the DFT code (4 atoms): 4 s on 4 vCPUs (AMD EPYC).", "PBE0-D3(BJ) single points of the two unrelaxed fragments, in the DFT code (23 atoms): 11 s on 8 vCPUs (AMD EPYC)."]}